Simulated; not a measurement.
{"property": "capture of carriers at a defect's level", "host": "silicon", "formula": "Si", "space_group": "Fd-3m", "defect": "S on a site of Si next to Se on a site of Si", "symbol": "S_Si–Se_Si", "level": "(+2/+1)", "series": ["Capture at the levels of S_Si–Se_Si in silicon", "Capture at the (+2/+1) level of S_Si in silicon, alone and with a neighbouring defect", "Capture at the (+2/+1) level of Se_Si in silicon, alone and with a neighbouring defect"], "method": "Every value is calculated by DFT, and not measured, in our plane-wave PAW DFT code. Each is under its method's name: the screened hybrid HSE06; DD-r²SCAN, which is r²SCAN with a share of 1/ε∞ = 0.089 of unscreened exact exchange; the middle-range hybrid HISS; or plain r²SCAN, whose gap is too narrow. The cell has 216 sites, on r²SCAN's lattice, with a shifted 2×2×2 k-mesh and smooth cutoffs centred on 300 eV (HSE06 and HISS) and 450 eV (DD-r²SCAN and r²SCAN). Each charge's start came from a search of many sites, shapes and spins in r²SCAN and HSE06, on an earlier build. HSE06 relaxed those starts. To find two states that a downhill path joins, one charge's structure is then given the other charge and relaxed. Each method relaxed both states at those spins, and followed each along the line through the minima, with closed shells kept unpolarised. Lower electronic states were searched for at both minima's structures, and not at the other points. The points take a looser SCF tolerance than the default, which moved a test's energy by under 0.2 meV. Where the carrier leaves its orbital on the defect, the difference of the two curves is extended as a straight line. Levels have Kumagai and Oba's correction (Phys. Rev. B 89, 195205), and count from that method's own band edges. Cross-sections follow Alkauskas, Yan and Van de Walle (Phys. Rev. B 90, 075202), on each method's anharmonic curves. All take HSE06's electron–phonon coupling with the bands within 26 meV of the edge, uncorrected for the cell's charge, and a point charge's Sommerfeld factor at HSE06's harmonic mean mass. That analysis is by our own code. There is no spin–orbit coupling, dispersion term, vibrational entropy or narrowing of the gap by vibrations.", "lab_check": {"result": "This kind missed most of the marks that were set before it was compared with measurements. Only its levels passed. The figures are HSE06's, mostly for Si, Ge and GaN, and no gate oxide or silicon nitride was checked.", "levels": "Passed in HSE06 and DD-r²SCAN, and missed in the other two. 55 of 57 were found, and missed by 0.13 eV on average (10% of the gap), and by up to 0.67. DD-r²SCAN's missed by 0.13, HISS's by 0.18 and r²SCAN's by 0.28. Differences within a host missed by 0.14 eV, which is 90% of their mean size, though those over 0.2 eV had the right sign in 93% of pairs. The only three in oxides (Ga₂O₃ and ZnO) were all about 0.4 eV too shallow (34 to 71% of their depth). HSE06's gaps of GaN and AlN are 8% too narrow, and the other hybrids' 5 to 16% too wide. Oxides' gaps may be further off.", "relaxation_energies": "Missed. 20 were too large by 0.17 eV on average (53% of the measured mean), as an offset and not a factor, and the other hybrids' were larger still. In GaN about 0.07 eV of that comes from how the measured ones are defined. Changes within a host were good to 28%, and those over 0.1 eV had the right sign in 96% of pairs. Ten phonon energies were 37% too low, largely as they leave out the ions beyond the cell.", "light": "Missed. All 16 energies were too low, by 0.45 eV on average (17%; DD-r²SCAN's missed by 12% and HISS's by 11%) and by up to 1.3 in ZnO, though changes over 0.2 eV within a host all had the right sign. Ten widths in GaN were within 11% on average, but their order was unreliable.", "cross_sections": "Missed badly. 30 of 44 got a value. The 16 that release under three times their relaxation energy were off by a median factor of 10, and by up to 10⁵. The other 14 were off by a median factor of about 6,000, and by up to 10¹⁰ or more, nearly all too low, as were all 7 at attractive centres.", "barriers": "Missed. The cross-sections' own had a value for only 11, which missed by 0.02 eV on average, or as much as their size. Of the 16 classical barriers on the curves, 8 were under 0.1 eV, and the rest were 0.12 to 2.3 eV. So a high barrier or a small cross-section here doesn't show that the real capture is slow."}, "known_error": "A random sample, of 69 levels of 25 defects, was repeated in HSE06 in a cell about twice as large, at one k-point. In gaps over 2 eV the levels moved by 0.3% of the gap on average, the relaxation energies by 1.5% of their mean and the barriers by 5% of theirs. In narrower gaps those were 1.3%, 7% and 27%, the last mostly in a few cases. Cross-sections typically moved under twofold, but at worst by over 10⁵ (in Ge). By the later, fuller set of those repeats, about one in nine distances between the minima, and one in seven Huang–Rhys factors, moved by 10% or more. Searching 26 crossings in all coordinates changed their barriers by about 20% of their mean, and lowered 5 by over 0.1 eV. In a small cell, VASP's HSE06 repeated 172 sums of the two relaxation energies to 0.3% of their mean in the wider gaps, and to 0.5% in the narrower. In one more it ended in another electronic state, and was 55% higher. A barrier that rests on an extended curve is rough. Searching 61 defects again, with three times the random moves, found a lower state at 7 of their 183 stable charges (4%).", "definitions": "Q is the mass-weighted distance along the straight line from the higher charge's minimum (x = 0) to the lower's (x = 1). A charge's relaxation energy is its energy at the other's structure above its own minimum. Its phonon energy is from the cell's curvature along Q about that minimum, and its Huang–Rhys factor counts the phonons in its relaxation. A barrier on the curves is the least classical energy at which the two states meet, with the carrier at its band's edge. Tunnelling or a crossing off the line can make a real activation energy far lower, and a repulsive centre's field adds to it. Marcus's is (released − λ)²/4λ, for the mean relaxation energy λ, where the two are within twofold. A capture is inverted if it releases more than the final charge's relaxation energy. Light's energies are vertical ones, between the level and that band's edge. They're given where they lie in the gap and both charges keep the carrier on the defect, and don't show that it glows. A width is at half height, for a Gaussian. It takes one vibration along the line for all those in the cell, and so is narrower than they would give wherever soft and stiff ones both take part. A cross-section is for direct capture by many phonons alone, into one final structure, and is the coefficient over √(3kT/m), with the density-of-states mass. It leaves out capture through excited or hydrogen-like states, other vibrations, Auger capture and light, so a real one can be far larger. The carrier is taken to be in its band, though many oxides trap holes by themselves. A host's atom between the sites, with an empty site beside it, has sometimes just swung aside by about 1 Å, with its bonds whole. A small v is a vacancy.", "band_gap_eV": {"HSE06": 1.14, "DD-r²SCAN": 1.15, "HISS": 1.42, "r²SCAN": 0.77}, "level_above_valence_band_eV": {"HSE06": 0.78, "DD-r²SCAN": 0.71, "HISS": 1.06, "r²SCAN": 0.43}, "distance_between_the_minima_u½Å": {"HSE06": 0.55, "DD-r²SCAN": 0.59, "HISS": 0.53, "r²SCAN": 0.55}, "longest_move_of_an_atom_Å": {"HSE06": 0.03, "DD-r²SCAN": 0.03, "HISS": 0.02, "r²SCAN": 0.02}, "states": [{"charge": 2, "net_spin_μB": 0, "structure_in_HSE06": "One S lies 0.52 Å from a 4-fold site of Si, with 3 Si at 2.28 Å. One Se lies on a 4-fold site of Si, with 3 Si at 2.40 Å. Those two atoms are 3.14 Å apart.", "relaxation_energy_eV": {"HSE06": 0.02, "DD-r²SCAN": 0.02, "HISS": 0.02, "r²SCAN": 0.02}, "phonon_energy_meV": {"HSE06": 25, "DD-r²SCAN": 24, "HISS": 25, "r²SCAN": 24}, "Huang_Rhys_factor": {"HSE06": 0.9, "DD-r²SCAN": 1.0, "HISS": 0.85, "r²SCAN": 0.85}}, {"charge": 1, "net_spin_μB": 1, "structure_in_HSE06": "One S lies 0.52 Å from a 4-fold site of Si, with 3 Si at 2.29 Å. One Se lies on a 4-fold site of Si, with 3 Si at 2.41 Å. Those two atoms are 3.15 Å apart.", "relaxation_energy_eV": {"HSE06": 0.02, "DD-r²SCAN": 0.02, "HISS": 0.02, "r²SCAN": 0.02}, "phonon_energy_meV": {"HSE06": 24, "DD-r²SCAN": 24, "HISS": 25, "r²SCAN": 23}, "Huang_Rhys_factor": {"HSE06": 0.86, "DD-r²SCAN": 0.99, "HISS": 0.82, "r²SCAN": 0.83}}], "electron_capture": {"reaction": "S_Si–Se_Si(+2) + e⁻ → S_Si–Se_Si(+1)", "centre": "attractive", "energy_released_eV": {"HSE06": 0.36, "DD-r²SCAN": 0.44, "HISS": 0.36, "r²SCAN": 0.34}, "barrier_rests_on_an_extended_curve_in": "HSE06, DD-r²SCAN, HISS and r²SCAN", "barrier_on_the_curves_eV": {"HSE06": "1.5 to 2.3, by where the extension begins", "DD-r²SCAN": "over 2.5", "HISS": "1.5 to 2.4, by where the extension begins", "r²SCAN": "1.5 to 2.3, by where the extension begins"}, "Marcus's_barrier_eV": {"HSE06": 1.35, "DD-r²SCAN": 1.8, "HISS": 1.36, "r²SCAN": 1.32}, "emitted_light_eV": {"HSE06": 0.34, "DD-r²SCAN": 0.42, "HISS": 0.34, "r²SCAN": 0.33}, "its_width_at_0_K_eV": {"HSE06": 0.05, "DD-r²SCAN": 0.05, "HISS": 0.05, "r²SCAN": 0.05}, "absorbed_light_that_frees_the_carrier_eV": {"HSE06": 0.38, "DD-r²SCAN": 0.46, "HISS": 0.38, "r²SCAN": 0.37}, "doubts_on_the_cross_section": "An attractive centre often captures much faster through its hydrogen-like states.", "direct_multiphonon_cross_section_at_300_K_cm²": {"DD-r²SCAN": "under 1e-24"}, "in_HSE06": {"coupling_eV_per_u½Å": 0.033, "coupling_taken_at": "S_Si–Se_Si(+2)", "Sommerfeld_factor_at_300_K": 15.0}}, "hole_capture": {"reaction": "S_Si–Se_Si(+1) + h⁺ → S_Si–Se_Si(+2)", "centre": "repulsive", "energy_released_eV": {"HSE06": 0.78, "DD-r²SCAN": 0.71, "HISS": 1.06, "r²SCAN": 0.43}, "barrier_on_the_curves_eV": {"HSE06": "over 2.5", "DD-r²SCAN": "over 2.5", "HISS": "over 2.5", "r²SCAN": 1.65}, "Marcus's_barrier_eV": {"HSE06": "over 2.5", "DD-r²SCAN": "over 2.5", "HISS": "over 2.5", "r²SCAN": 2.1}, "emitted_light_eV": {"HSE06": 0.76, "DD-r²SCAN": 0.68, "HISS": 1.04, "r²SCAN": 0.41}, "its_width_at_0_K_eV": {"HSE06": 0.06, "DD-r²SCAN": 0.06, "HISS": 0.06, "r²SCAN": 0.05}, "absorbed_light_that_frees_the_carrier_eV": {"HSE06": 0.8, "DD-r²SCAN": 0.73, "HISS": 1.08, "r²SCAN": 0.45}, "doubts_on_the_cross_section": "In HSE06 the capture releases over three times its relaxation energy, where one vibration gives far too little, and other routes usually take over.", "direct_multiphonon_cross_section_at_300_K_cm²": {"HSE06": "under 1e-24", "DD-r²SCAN": "under 1e-24", "HISS": "under 1e-24", "r²SCAN": "under 1e-24"}, "in_HSE06": {"coupling_eV_per_u½Å": 0.0048, "coupling_taken_at": "S_Si–Se_Si(+2)", "Sommerfeld_factor_at_300_K": 0.042}}, "agreement_between_methods": {"the_level_lies": {"in the gap's upper half": "HSE06, DD-r²SCAN, HISS and r²SCAN"}, "the_electron's_capture_is": {"inverted": "HSE06, DD-r²SCAN, HISS and r²SCAN"}, "the_hole's_capture_is": {"inverted": "HSE06, DD-r²SCAN, HISS and r²SCAN"}, "range_of_λ_among_the_hybrids_as_percent_of_its_mean": 14}, "atoms_in_HSE06": {"orbital_that_takes_the_carrier": "By Löwdin's projections at x = 0.5 and one k-point, which can make like atoms differ, it has 7% on Si2 (mostly p), 7% on Si1 (mostly p), 5% on Si3 (mostly p), 5% on Si4 (mostly p) and 5% on Si5 (mostly p), and 22% on the half of the atoms that is furthest from the defect.", "bonds_and_near_distances_that_change_most_Å_from_+2_to_+1": ["Si2–S1 2.280 → 2.293", "Si2–Si10 2.372 → 2.359", "Si8–Si3 2.372 → 2.359", "Si2–Si11 2.372 → 2.359", "Si9–Si3 2.372 → 2.359", "Si1–Si7 2.371 → 2.359"], "columns": "atom | place at x = 0, in Å from the defect's middle | move to x = 1, in Å | moments at x = 0 and 1, in μB", "nearest_atoms": ["S1 | -0.91 -0.91 0.91 | 0.00 0.00 0.00 | 0.00 0.03", "Se1 | 0.91 0.91 -0.91 | 0.01 0.01 -0.01 | 0.00 0.03", "Si1 | -2.05 -2.05 -0.69 | 0.01 0.01 -0.02 | 0.00 0.05", "Si2 | -2.05 0.69 2.05 | 0.00 0.02 0.00 | 0.00 0.05", "Si3 | 0.69 -2.06 2.05 | 0.02 0.00 -0.01 | 0.00 0.05", "Si4 | 2.23 -0.59 -2.23 | 0.00 -0.02 0.00 | 0.00 0.04", "Si5 | 2.23 2.23 0.59 | 0.00 0.00 0.02 | 0.00 0.04", "Si6 | -0.59 2.23 -2.23 | -0.02 0.00 0.00 | 0.00 0.04", "Si7 | -0.58 -3.30 -2.08 | -0.01 0.00 -0.01 | 0.00 0.01", "Si8 | 2.08 -3.30 0.58 | 0.01 0.00 0.01 | 0.00 0.01", "Si9 | 2.08 -0.58 3.30 | 0.01 -0.01 0.00 | 0.00 0.01", "Si10 | -3.30 2.08 0.58 | 0.00 0.01 0.01 | 0.00 0.01", "Si11 | -0.58 2.08 3.30 | -0.01 0.01 0.00 | 0.00 0.01"]}, "curves_in_HSE06": {"columns": "x | Q in u½Å | the cell's energy in eV above its own minimum, of S_Si–Se_Si(+2) | of S_Si–Se_Si(+1). Brackets mark a point that the curve leaves out, as one charge's electrons are changing their state there or before it, and a dash one that wasn't obtained.", "points": ["-10.97 | -6.03 | 2.597 | –", "-8.04 | -4.42 | 1.399 | (1.616)", "-5.26 | -2.89 | 0.600 | (0.782)", "-2.54 | -1.40 | 0.140 | 0.254", "0.00 | 0.00 | 0.000 | 0.020", "0.50 | 0.27 | 0.006 | 0.005", "1.00 | 0.55 | 0.022 | 0.000", "3.61 | 1.99 | 0.285 | 0.141", "6.37 | 3.50 | 0.881 | 0.602", "9.17 | 5.04 | 1.818 | 1.401", "12.12 | 6.66 | 3.155 | 2.600"]}, "host_crystal": {"primitive_cell_Å": ["0.0000 2.7221 -2.7221", "-2.7221 -2.7221 0.0000", "0.0000 2.7221 2.7221"], "supercell_matrix": [[-3, -6, -3], [-3, 0, 3], [-3, 0, -3]], "nearest_image_Å": 16.3, "means_over_directions_in_HSE06": {"optical_permittivity": 11.22, "static_permittivity": 11.2}, "masses_of_one_band_and_valley_in_HSE06": {"electron": {"density_of_states": 0.32, "harmonic_mean": 0.26}, "hole": {"density_of_states": 0.57, "harmonic_mean": 0.22}}}, "run_times": ["HSE06 relaxation and search for lower electronic states in our DFT code, 3 runs (216 atoms): 29 to 46 s each on one H100.", "HSE06 in our DFT code: both charges' relaxations, the points of both curves, and the searches for lower electronic states (216 atoms): 247 s on one H100.", "HSE06 relaxation of the perfect supercell, and band edges in the primitive cell, in our DFT code (216 atoms): 23 s on one H200.", "HSE06 electron–phonon couplings with the band edges in our DFT code (216 atoms): 268 s on one H100.", "DD-r²SCAN in our DFT code: both charges' relaxations, the points of both curves, and the searches for lower electronic states (216 atoms): 565 s on one H100.", "DD-r²SCAN relaxation of the perfect supercell, and band edges in the primitive cell, in our DFT code (216 atoms): 22 s on one H200.", "HISS in our DFT code: both charges' relaxations, the points of both curves, and the searches for lower electronic states (216 atoms): 277 s on one H100.", "HISS relaxation of the perfect supercell, and band edges in the primitive cell, in our DFT code (216 atoms): 29 s on one H100.", "r²SCAN in our DFT code: both charges' relaxations, the points of both curves, and the searches for lower electronic states (216 atoms): 3,501 s on 32 vCPUs (AMD EPYC 9755).", "r²SCAN relaxation of the perfect supercell, and band edges in the primitive cell, in our DFT code (216 atoms): 46 s on 32 vCPUs (AMD EPYC)."]}